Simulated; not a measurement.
{"formula": "SrPdGaSn", "space_group": "R3m", "property": "Mössbauer parameters", "of": {"nucleus": "119Sn"}, "method": {"name": "r²SCAN", "program": "dft", "known_error": "In our tests its isomer shifts missed 27 measured ones by 0.12 mm/s on average, and its splittings were typically a quarter off, and too large for tin(II)."}, "notes": ["The parameters are for atoms at rest. Velocities are for the γ ray of 23.87 keV. The splitting has the sign of eQVzz, for the excited level's tabulated quadrupole moment Q of −132 mb (Stone, IAEA, INDC(NDS)-0833, 2021).", "The isomer shift is against CaSnO₃ or SnO₂, from the density at the nucleus by a straight line that is fitted to the measured shifts of 27 sites. How well it ranks similar crystals hasn't been tested.", "Spin–orbit coupling is left out, which can move the gradients at and beside Sn. In our tests it moved some heavy elements' by next to nothing, and Bi's in Bi₂Se₃ by over half."], "values": {"sites": {"Sn": {"isomer_shift_mm_per_s": 1.99, "quadrupole_splitting_mm_per_s": 0.14, "Vzz_1e21_V_per_m2": -1.71, "asymmetry": 0, "Vzz_axis": "along c"}}}, "structure": {"cell": {"a": 4.407, "c": 17.721}, "sites": [["Sr", "3a", 0, 0, 0], ["Pd", "3a", 0, 0, 0.1932], ["Ga", "3a", 0, 0, 0.5489], ["Sn", "3a", 0, 0, 0.7965]], "relaxed_in": "r²SCAN", "starting_structure": "a calculated one from the Alexandria database"}, "ground_state": {"method": "r²SCAN", "program": "dft", "energy_above_hull_meV_per_atom": 52, "magnetic_order": "none"}, "notes_on_the_results": {"notes": ["At Sn, a coarser mesh of k-points changes the quadrupole splitting by 0.01 mm/s.", "By Löwdin's projections, Sn's valence shell holds 1.32 s and 2.70 p electrons, of which the p orbital along the axis of Vzz holds 0.93 electrons, and the two across it 0.88 each on average. These counts move charge from anions to cations, so they compare only between sites with like neighbours, and to about 0.03 electron. In our tests an imbalance of under 0.2 electron followed the gradient poorly. In a few test crystals an s electron was worth about +3.6 mm/s of shift, and a p electron −0.4."]}, "run_times": {"this_property": ["r²SCAN single point with electric field gradients, 2 runs (4 atoms): 16 s (5,324 k-points) and 33 s (12,800 k-points) on 16 vCPUs (AMD EPYC).", "r²SCAN single point (4 atoms, 2,560 k-points): 37 s on 4 vCPUs (AMD EPYC).", "Together these used 16 vCPU-minutes."]}}